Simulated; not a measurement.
{"formula": "ZnGeSe2", "space_group": "P3m1", "property": "band gap", "method": {"name": "HSE06, without phonons or spin–orbit coupling, but for the values that name the coupling", "program": "dft", "known_error": "In our tests on 150 semiconductors to which it gave 1 to 4 eV, HSE06 missed the measured gap by 0.3 eV on average, and was up to about 1 eV too narrow in ionic ones."}, "notes": ["HSE06's band edges were sought on its k-mesh, at points where the ground state's bands lie at or near their edges, and where its own levels pointed to a narrower gap. So a place that symmetry doesn't fix is usually taken from those bands, and is only rough.", "In our tests on 16 gaps under 4 eV, HSE06 with the coupling was 0.2 eV narrower than measured on average, and it can be 1 eV narrower in an ionic crystal.", "Coordinates of k are in the reciprocal axes of the conventional cell."], "values": {"band_gap_eV": 1.65, "gap_type": "indirect", "valence_top_at": "near k = (0.06, 0.06, 0.5)", "conduction_bottom_at": "Γ", "least_direct_gap_eV": 1.87, "least_direct_gap_at": "A", "band_gap_with_spin_orbit_eV": 1.58}, "structure": {"cell": {"a": 3.956, "c": 6.824}, "sites": [["Zn", "1a", 0, 0, 0], ["Ge", "1b", "1/3", "2/3", 0.4452], ["Se", "1a", 0, 0, 0.6378], ["Se", "1c", "2/3", "1/3", 0.1261]], "relaxed_in": "r²SCAN+rVV10", "starting_structure": "a calculated one from the Alexandria database"}, "ground_state": {"method": "r²SCAN+rVV10", "program": "dft", "energy_above_hull_meV_per_atom": 82, "band_gap_eV": 1.3, "magnetic_order": "none"}, "notes_on_the_results": {"notes": ["The gap with spin–orbit coupling is HSE06's, less the 0.07 eV that the coupling takes from the gap in r²SCAN on this structure."]}, "run_times": {"this_property": ["HSE06 single point with band energies (4 atoms, 196 k-points, bands at 6 k-points): 25 s on 16 vCPUs (AMD EPYC).", "r²SCAN single point, 2 runs (4 atoms): 6 s (144 k-points) and 9 s (450 k-points) on 4 vCPUs (AMD EPYC).", "r²SCAN single point with band energies, 3 runs (4 atoms, 144 k-points): from 6 s (bands at 12 k-points) to 8 s (bands at 77 k-points) on 4 vCPUs (AMD EPYC), summing to 21 s.", "r²SCAN+SOC single point with band energies (4 atoms, 144 k-points, with a search for the band edges over many further k-points): 8 s on 16 vCPUs (AMD EPYC).", "Together these used 11 vCPU-minutes.", "Of these, the runs added for a study of the band edges with spin–orbit coupling (methods run: r²SCAN, r²SCAN+SOC) used 4.5 vCPU-minutes.", "A calculation may also rest on runs that weren't added for it."]}}